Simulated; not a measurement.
{"formula": "HgZn2Se3", "space_group": "Cc", "property": "point defect", "of": {"defect": "interstitial Se"}, "method": {"name": "HSE06 supercell at one k-point, with the atoms held where r²SCAN+rVV10 left them after a search in PBEsol, and corrected for its size", "program": "VASP 6.6.1, with our DFT code for the band gap and the permittivities, and pydefect 0.10.1 for the correction", "known_error": "This sort of defect wasn't checked systematically, but donors' levels deeper than 0.1 eV were 0.3 eV from measured ones on average, and anion vacancies' 0.5 eV."}, "notes": ["Charges from +2 to −2 were calculated, in a supercell of 48 atoms whose images lie 10.8 Å apart. There, at one mean-value k-point, away from Γ, VASP relaxed 16 defect structures with PBEsol, and then, with r²SCAN+rVV10, the best at each charge that the defect held. A relaxation stops, often at its first step in the second functional, once it is predicted to gain under 4 meV more in the first or 8 meV in the second, and that gain is counted. One that runs out of steps may have up to 50 meV left. The size correction (after Kumagai and Oba) uses a static permittivity of 12.6 to 13.4 by axis.", "Each charge's spin was chosen at a k-point that splits degenerate levels, and in PBEsol unless another came close there, so a higher one may be the true one. Only its likeliest places were calculated, so a lower one may have been missed. Only the nearest neighbours are listed, so longer bonds may be left out.", "The remaining notes are on the crystal's structure and ground state.", "Without spin–orbit coupling, a narrow gap in r²SCAN+rVV10 of a compound of Sb, Te, Hg or Tl can be too wide as well as too narrow.", "With spin–orbit coupling a gap in r²SCAN+rVV10 is usually too narrow, so it needn't be nearer the real one than the gap without."], "caution": "Some of these results are doubtful; see the notes after them.", "structure": {"cell": {"a": 7.094, "b": 12.335, "c": 7.073, "beta": 109.09}, "sites": [["Hg", "4a", 0, 0.0873, 0], ["Zn", "4a", 0.0025, 0.417, 0.0037], ["Zn", "4a", 0.0034, 0.2545, 0.5056], ["Se", "4a", 0.1055, 0.4184, 0.3698], ["Se", "4a", 0.1379, 0.2629, 0.8726], ["Se", "4a", 0.1405, 0.0947, 0.3961]], "relaxed_in": "r²SCAN+rVV10", "starting_structure": "a calculated one from the Alexandria database"}, "values": {"host_band_gap_eV": 1.44, "stable_charges": [2, 1, 0], "transition_levels": [{"charges": "+2/+1", "above_valence_band_eV": 0.08, "below_conduction_band_eV": 1.35}, {"charges": "+1/0", "above_valence_band_eV": 0.36, "below_conduction_band_eV": 1.07}]}, "ground_state": {"method": "r²SCAN+rVV10", "program": "our DFT code", "energy_above_hull_meV_per_atom": 15, "magnetic_order": "none"}, "notes_on_the_results": {"notes": ["VASP then ran HSE06 on three of the defect's structures and on the perfect cell, with the atoms held. Those are the states that were stable in r²SCAN or might become so, and the hybrid hasn't tested any other charge. The valence-band top is the perfect cell's highest level, moved by r²SCAN's step from its k-point to the true top, and the gap of 1.4 eV is HSE06's by our DFT code. These values leave out spin–orbit coupling, which narrows the ground state's gap by 0.11 eV.", "As the Fermi level rises through the gap, the defect's charge goes from +2 to +1, then 0. (+2/+1) lies 0.08 eV above the valence-band top and 1.35 eV below the conduction-band bottom. (+1/0) lies 0.36 eV above the valence-band top and 1.07 eV below the conduction-band bottom. No negative state was found to be stable in the gap.", "Counting from the valence-band top, the study from r²SCAN+rVV10's energies, in the same gap, has (+2/+1) at 0.03 eV; (+1/0) at 0.38 eV.", "At a charge of 0, it has 1 Se at 2.35 Å, 2 Zn at 2.43 to 2.75 Å and 1 Hg at 2.64 Å, and one Se atom has moved 1.2 Å away from it. At a charge of +1, with one unpaired electron and 63% of the atoms' spin on two Se, it has 1 Se at 2.30 Å, 1 Zn at 2.50 Å and 1 Hg at 2.71 Å, and one Se atom has moved 1.3 Å away from it. At a charge of +2, it has 3 Se at 2.43 to 2.66 Å, 1 Zn at 2.88 Å and 1 Hg at 2.97 Å, and one Hg atom has moved 0.8 Å away from it.", "That near the valence-band top, and at so high a charge, (+2/+1) may not lie in the gap at all, given the error of the correction for the cell's size."]}, "run_times": {"this_property": ["Our DFT code, r²SCAN single point, 2 runs (12 atoms): 14 s (36 k-points) and 34 s (135 k-points) on 4 vCPUs (AMD EPYC).", "Our DFT code, r²SCAN single point with band energies (12 atoms, 100 k-points, bands at 150 k-points): 22 s on 16 vCPUs (AMD EPYC).", "Our DFT code, r²SCAN single point with band energies, 2 runs (12 atoms): 22 s (4×4×4 k-mesh, bands at 4 k-points) and 26 s (100 k-points, bands at 5 k-points) on 4 vCPUs (AMD EPYC).", "Our DFT code, HSE06 single point (12 atoms, 4×4×4 k-mesh): 2.6 min on 16 vCPUs (AMD EPYC).", "Our DFT code, r²SCAN DFPT Γ-point phonons, permittivity and Born charges with their ground state (12 atoms, 100 k-points, further k-points of its own for the field's response): 3.1 min on 16 vCPUs (AMD EPYC).", "pydefect, finite-size charge corrections, 17 runs: 2 to 3 s each on 4 vCPUs, summing to 39 s.", "Its runs, timed or not, include those on the perfect crystal, and the semilocal search for the defect's structures."]}}